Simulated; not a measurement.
{"formula": "AcZnPa2N5", "space_group": "I4/mcm", "property": "spin–orbit splittings at the band edges", "method": {"name": "r²SCAN with spin–orbit coupling", "program": "dft", "known_error": "In our tests on 11 semiconductors with no atom heavier than tellurium, r²SCAN's split-off energies were typically 5% under the measured ones (in Carrier and Wei, arXiv:cond-mat/0403409), while its gaps are usually too narrow, and its spin splittings have had only one test against measurement (Sakano et al., arXiv:1205.3005)."}, "notes": ["The bands, and so the gap, were made self-consistent with spin–orbit coupling, with no atom moved.", "The crystal has an inversion, which with time reversal keeps every level twofold, so no band's spins are split.", "Coordinates of k are in the reciprocal axes of the conventional cell.", "The remaining notes are on the crystal's structure and ground state.", "Few compounds of Pa have been made, so a missing competing phase is likelier than usual."], "values": {"r²SCAN_gap_without_the_coupling_eV": 0.9, "r²SCAN_gap_with_the_coupling_eV": 0.84, "valence_top_at": "Γ", "conduction_bottom_at": "zone-boundary point k = (0, 0, 1)", "valence_spin_splitting_meV": 0, "valence_spin_splitting_coefficient_α_eV_Å": 0, "conduction_spin_splitting_meV": 0, "conduction_spin_splitting_coefficient_α_eV_Å": 0}, "structure": {"cell": {"a": 6.65, "c": 11.49}, "sites": [["Zn", "4b", 0, 0.5, 0.25], ["Ac", "4a", 0, 0, 0.25], ["Pa", "8h", 0.1772, 0.6772, 0], ["N", "4c", 0, 0, 0], ["N", "16l", 0.154, 0.654, 0.3715]], "relaxed_in": "r²SCAN", "starting_structure": "a calculated one from the Alexandria database"}, "ground_state": {"method": "r²SCAN", "program": "dft", "energy_above_hull_meV_per_atom": 0, "magnetic_order": "none"}, "notes_on_the_results": {"notes": ["Without the coupling, neither edge is a threefold level that lies clear of the other bands, so no split-off energy is given.", "The remaining notes are on the crystal's structure and ground state.", "At its size, the gap in r²SCAN is typically 20 to 40% too narrow, by our tests, and can be under half the real one."]}, "run_times": {"this_property": ["r²SCAN+SOC single point with band energies (18 atoms, 75 k-points, with a search for the band edges over many further k-points): 1.7 min on 16 vCPUs (AMD EPYC)."]}}